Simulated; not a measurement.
{"formula": "Na3LiU2Se6", "space_group": "C2/m", "property": "band gap", "method": {"name": "HSE06, without phonons or spin–orbit coupling", "program": "dft", "known_error": "We have no test on such magnets, and in our tests on four magnetic dioxides of actinides HSE06 missed the measured gap by 0.3 eV on average."}, "notes": ["HSE06 with spin–orbit coupling isn't set up here for magnets.", "Spin–orbit coupling, which is left out, splits a partly filled f shell, and may change this gap markedly.", "Coordinates of k are in the reciprocal axes of the conventional cell.", "The remaining notes are on the crystal's structure and ground state.", "A partly filled 5f shell has several states in r²SCAN, and a calculation can end in one that is up to 0.1 eV per atom above the lowest, with another gap and another ranking of the magnetic orders.", "The ground state's moments on uranium are the spins alone, without the orbital moments that spin–orbit coupling brings. The real moments on uranium, and their order, may be quite different, or they may vanish.", "r²SCAN puts the filled 5f levels of uranium too high and the empty ones too low, which can close a gap, and then makes its magnetic order unreliable.", "The ground state's two gaps alone don't show whether spin–orbit coupling has inverted the bands.", "r²SCAN+rVV10 can give a metal moments that are too large, or that the real one lacks, and can choose the wrong order."], "caution": "Some of these results are doubtful; see the notes after them.", "structure": {"cell": {"a": 7.132, "b": 12.361, "c": 7.216, "beta": 109.23}, "sites": [["Na", "2a", 0, 0, 0], ["Na", "4g", 0, 0.337, 0], ["Li", "2d", 0, 0.5, 0.5], ["U", "4h", 0, 0.1672, 0.5], ["Se", "4i", 0.2355, 0, 0.7319], ["Se", "8j", 0.2481, 0.3294, 0.731]], "relaxed_in": "r²SCAN+rVV10", "starting_structure": "a calculated one from the Alexandria database"}, "values": {"band_gap_eV": 2.26, "gap_type": "direct", "valence_top_at": "zone-boundary point k = (0, 1, 0)", "conduction_bottom_at": "zone-boundary point k = (0, 1, 0)", "least_direct_gap_eV": 2.26, "band_gap_with_spin_orbit_eV": null}, "ground_state": {"method": "r²SCAN+rVV10", "program": "dft", "energy_above_hull_meV_per_atom": 3, "band_gap_eV": 0.0, "band_gap_with_spin_orbit_eV": 0.1, "magnetic_order": "ferromagnetic", "kind_of_order_is_decided_in_this_method": false}, "notes_on_the_results": {"notes": ["Both edges belong to the majority spin.", "The valence bands are as high at Γ, to within 0.01 eV.", "HSE06's state is the lower of two that were found with the d or f orbitals filled differently, by 48 meV per atom.", "The structure was relaxed as a metal's, since r²SCAN+rVV10 leaves it no gap.", "The remaining notes are on the crystal's structure and ground state.", "The magnetic order is undecided, since the lowest states are too close to rank with confidence.", "The ground state's bands, in r²SCAN+rVV10, touch or overlap only slightly, and that functional can close a real gap."]}, "run_times": {"this_property": ["HSE06 single point with band energies (12 atoms, 4×4×4 k-mesh, bands at 4 k-points, spin-polarised): 12 min on 16 vCPUs (Intel Xeon).", "HSE06 single point with band energies (12 atoms, 4×4×4 k-mesh, bands at 4 k-points, spin-polarised): 37 min on 32 vCPUs (Intel Xeon).", "PBEsol+U single point, 2 runs (12 atoms, 8 k-points, spin-polarised): 12 s to 2.6 min each on 4 vCPUs (Intel Xeon).", "PBEsol+U search for the lowest filling of the orbitals (12 atoms, 8 k-points, spin-polarised, light settings): 6.6 min on 4 vCPUs (Intel Xeon).", "Together these used 24 vCPU-hours."]}}